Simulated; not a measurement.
{"material": "LiIr", "space_group": "P-6m2 (187)", "method": "Plane-wave PAW DFT in our DFT code, on a perfect, fully ordered crystal, which may really be disordered, or stable only at another pressure or temperature. The main method, r²SCAN, relaxed it at 0 K within its space group, and searched its primitive cell for a lower electronic or magnetic state. Its Fermi surface is in r²SCAN, PBEsol, LAK (the meta-GGA of Lebeda, Aschebrock and Kümmel), HSE06 and r²SCAN with spin–orbit coupling, all from that structure and any moments, with no further search. Spin–orbit coupling is left out unless it's named. The interpolated bands were cut into sheets at a row of energies, for a thermal mean at 295 K, and Chambers's formula was summed over the electrons' semiclassical orbits on them, without magnetic breakdown. Except in any section on phonons, the scattering isn't calculated. Every state is assumed to have either the same mean free path λ or the same relaxation time, whose size then cancels from the weak-field Hall coefficient. In r²SCAN, PBEsol and LAK the sheets are the program's coarser ones, since the run with the usual ones failed. The Hall tensors for assumed scattering in r²SCAN, PBEsol, LAK, HSE06 and r²SCAN with spin–orbit coupling, at 295 and 0 K, and any bands' parts of them, come instead from further runs, in which our own code summed the weak-field limit of Chambers's formula over the sheets' triangles, with no orbits. Those sheets were cut at the usual accuracy.", "definitions": "The Hall tensor R is that of E = (R B) × J, and is negative for electrons. Its mean is a third of its trace. The Hall density is 1/|eR|, from that mean, and counts the carriers only for a single round pocket. ρλ is the resistivity times an equal path, and its mean is that of the mean conductivity. The Hall mobility is the size of the mean R over the mean resistivity, so in an anisotropic metal it mixes directions. It's left out where the anisotropy is extreme, or puts it above the mobility for every choice of axes. The ballistic conductance is per area of the named plane. x lies along a, y in the plane of a and b, and z at right angles to both.", "tests": "Our tests, as shares of a Hall tensor's largest component (or of 0.5e-10 m³/C, if that is more), for assumed scattering: in the main method, finer meshes and sheets moved about 4,000 metals' tensors at 0 K by a median 0.3%, about one in 100 by over 10%, and the worst by 56%. Our own sum over the triangles stands in for the orbits where the usual sheets failed, where ρλ differs over tenfold between directions, or where the tensors at 0 and 295 K lie very far apart. In PBEsol, VASP with BoltzTraP2 repeated 131 cells of up to 8 atoms within a median 2.5% for equal paths and 5% for equal times, though a tenth were over about 20% off, and the worst 73%. The finer settings moved the mean transverse magnetoresistance at 100 T nm by a median 0.3% of itself and up to 20%, where it's over 0.001%. HSE06's k-mesh is twice as coarse as the others', and neither it nor the phonons' meshes were tested.", "lab_check": "Our Hall coefficients missed their lab check, which was fixed beforehand for equal paths. In 15 nonmagnetic compounds at room temperature, two of them silicides and none an aluminide, the main method's differed from the measured ones by a median 59%, with one sign wrong, and 5 of 14 elements' signs were wrong too. For equal times the compounds' differed by 57%, with no sign wrong. With the phonons' own scattering they differed by 39%, with no sign wrong, in the 14 that gave a value. Most of the measurements are of films or were read off figures, and three doubtful ones were left out. Other studies of three of our worst misses, which we looked for only afterwards, differ from those used by up to tenfold and lie nearer to ours, so these figures may overstate our errors up to twofold.", "series": ["Crystals in P-6m2 with 1 Li and 1 X in the primitive cell: Hall coefficients"], "doubts": ["Some of these results are doubtful; see the notes after them."], "with_the_phonons'_scattering": {"method": "The linearised Boltzmann equation was solved at 295 K, at each functional's own 0 K lattice and without spin–orbit coupling, with harmonic phonons and their couplings from density-functional perturbation theory. It leaves out thermal expansion, anharmonicity, defects and all other scattering. The mean free path is ρλ over the resistivity, averaged over three axes.", "doubts": ["Some of these results are doubtful; see the notes after them."], "by_method": {"r²SCAN": {"Hall_coefficient_1e-10_m3_C": {"field along a": 0.585, "field along c": 2.22, "mean": 1.13}, "resistivity_uohm_cm": {"along a": 6.41, "along c": 1700.0, "mean": 9.59}, "mean_free_path_nm": 7.45, "cell_lengths_A": [2.649, 2.649, 4.365]}, "PBEsol": {"Hall_coefficient_1e-10_m3_C": {"field along a": 0.418, "field along c": 2.07, "mean": 0.969}, "resistivity_uohm_cm": {"along a": 5.82, "along c": 1470.0, "mean": 8.71}, "mean_free_path_nm": 8.08, "cell_lengths_A": [2.637, 2.637, 4.363]}, "RPBE": {"Hall_coefficient_1e-10_m3_C": {"field along a": 2.31, "field along c": 2.35, "mean": 2.32}, "resistivity_uohm_cm": {"along a": 6.76, "along c": 1680.0, "mean": 10.1}, "mean_free_path_nm": 7.28, "cell_lengths_A": [2.68, 2.68, 4.441]}}, "the_resistivity's_lab_check": "This method missed its lab check. At room temperature the main method differed from the measured phonon-limited resistivities of 10 compounds by a factor of 1.6 on average (7 too low). Studies of one compound can differ by 70%. It differed from 16 less certain values, most of which include defects' resistance, by a factor of 1.9 on average (15 too low).", "notes_on_the_results": {"doubts": ["In RPBE the resistivity hadn't converged with the scattering's mesh."]}}, "Hall_coefficient_at_295_K_for_assumed_scattering_1e-10_m3_C": {"r²SCAN": {"equal_mean_free_paths": {"field along a": 1.4, "field along c": 1.14, "mean": 1.31}, "equal_relaxation_times": {"field along a": 4.35, "field along c": 1.69, "mean": 3.46}}, "PBEsol": {"equal_mean_free_paths": {"field along a": 1.56, "field along c": 1.11, "mean": 1.41}, "equal_relaxation_times": {"field along a": 4.36, "field along c": 1.64, "mean": 3.45}}, "LAK": {"equal_mean_free_paths": {"field along a": 1.28, "field along c": 1.15, "mean": 1.24}, "equal_relaxation_times": {"field along a": 4.58, "field along c": 1.68, "mean": 3.61}}, "HSE06": {"equal_mean_free_paths": {"field along a": 3.79, "field along c": 1.23, "mean": 2.94}, "equal_relaxation_times": {"field along a": 5.39, "field along c": 1.54, "mean": 4.11}}, "r²SCAN with spin–orbit coupling": {"equal_mean_free_paths": {"field along a": -3.42, "field along c": -0.997, "mean": -2.61}, "equal_relaxation_times": {"field along a": 2.83, "field along c": 3.75, "mean": 3.14}}}, "its_mean_for_equal_paths": {"sign": "The methods disagree on its sign.", "range_across_methods_1e-10_m3_C": 5.55, "as_percent_of_their_mean_size": 290.0, "equal_times_give_the_opposite_sign_in": ["r²SCAN with spin–orbit coupling"]}, "from_that_mean": {"r²SCAN": {"sign": "as of holes", "Hall_density_1e22_per_cm3": 4.76, "Hall_density_per_atom": 0.631}, "PBEsol": {"sign": "as of holes", "Hall_density_1e22_per_cm3": 4.41, "Hall_density_per_atom": 0.585}, "LAK": {"sign": "as of holes", "Hall_density_1e22_per_cm3": 5.04, "Hall_density_per_atom": 0.669}, "HSE06": {"sign": "as of holes", "Hall_density_1e22_per_cm3": 2.13, "Hall_density_per_atom": 0.282}}, "by_band_in_r²SCAN_for_equal_paths": {"about": "The bands near the Fermi level, upwards in energy, but for those with next to no part. Two that a screw axis sticks together on a face of the zone count as one.", "bands": [{"percent_of_the_conductivity": 34.0, "part_of_the_mean_Hall_coefficient_1e-10_m3_C": 1.38}, {"percent_of_the_conductivity": 66.0, "part_of_the_mean_Hall_coefficient_1e-10_m3_C": -0.071}]}, "magnetoresistance": {"about": "The rise of the resistivity in a field, in % and to no finer than 0.001, for equal paths. It depends only on the field times the path. A mean is over fields and currents along x, y and z. These values have no lab check.", "transverse_mean": {"r²SCAN": {"100 T nm": 0.25, "1000 T nm": 13.0}, "PBEsol": {"100 T nm": 0.33, "1000 T nm": 14.0}, "LAK": {"100 T nm": 0.34, "1000 T nm": 14.0}, "HSE06": {"100 T nm": 0.37, "1000 T nm": 16.0}, "r²SCAN with spin–orbit coupling": {"100 T nm": 0.72, "1000 T nm": 30.0}}, "longitudinal_mean": {"r²SCAN": {"100 T nm": 0.086, "1000 T nm": 0.74}, "PBEsol": {"100 T nm": 0.12, "1000 T nm": 0.97}, "LAK": {"100 T nm": 0.17, "1000 T nm": 1.2}, "HSE06": {"100 T nm": 0.011, "1000 T nm": 0.23}, "r²SCAN with spin–orbit coupling": {"100 T nm": 0.49, "1000 T nm": 6.9}}, "in_r²SCAN_at_100_T_nm": {"field along x": {"current along x": 0.01, "current along y": 0.022, "current along z": 0.4}, "field along y": {"current along x": 0.022, "current along y": 0.01, "current along z": 0.39}, "field along z": {"current along x": 0.32, "current along y": 0.32, "current along z": 0.24}}}, "Fermi_surface": {"r²SCAN": {"rho_lambda_1e-16_ohm_m2": {"along a": 5.35, "along c": 963.0, "mean": 8.0}, "mean_speed_1e5_m_s": 8.43, "ballistic_conductance_1e15_S_m2": {"(0001)": 0.0718, "(10-10)": 1.16, "(11-20)": 1.22, "(10-11)": 1.02}}, "PBEsol": {"rho_lambda_1e-16_ohm_m2": {"along a": 5.33, "along c": 856.0, "mean": 7.97}, "mean_speed_1e5_m_s": 8.06, "ballistic_conductance_1e15_S_m2": {"(0001)": 0.0756, "(10-10)": 1.16, "(11-20)": 1.22, "(10-11)": 1.03}}, "LAK": {"rho_lambda_1e-16_ohm_m2": {"along a": 5.46, "along c": 935.0, "mean": 8.16}, "mean_speed_1e5_m_s": 8.25, "ballistic_conductance_1e15_S_m2": {"(0001)": 0.0726, "(10-10)": 1.13, "(11-20)": 1.19, "(10-11)": 1.0}}, "HSE06": {"rho_lambda_1e-16_ohm_m2": {"along a": 5.43, "along c": 1220.0, "mean": 8.12}, "mean_speed_1e5_m_s": 9.77, "ballistic_conductance_1e15_S_m2": {"(0001)": 0.0629, "(10-10)": 1.14, "(11-20)": 1.2, "(10-11)": 1.01}}, "r²SCAN with spin–orbit coupling": {"rho_lambda_1e-16_ohm_m2": {"along a": 6.77, "along c": 381.0, "mean": 10.1}, "mean_speed_1e5_m_s": 6.45, "ballistic_conductance_1e15_S_m2": {"(0001)": 0.0983, "(10-10)": 0.934, "(11-20)": 0.952, "(10-11)": 0.828}}}, "at_0_K": {"Hall_coefficient_1e-10_m3_C": {"r²SCAN": {"equal_mean_free_paths": {"field along a": 1.19, "field along c": 1.15, "mean": 1.17}, "equal_relaxation_times": {"field along a": 4.3, "field along c": 1.67, "mean": 3.42}}}, "largest_change_of_a_component_with_finer_meshes_and_sheets_in_r²SCAN": {"equal_mean_free_paths": {"1e-10_m3_C": 0.003, "percent_of_the_largest_component": 0.3}, "equal_relaxation_times": {"1e-10_m3_C": 0.021, "percent_of_the_largest_component": 0.5}}}, "copper_calculated_likewise": {"Hall_coefficient_at_295_K_1e-10_m3_C": {"with_the_phonons'_scattering": {"r²SCAN": -0.399, "PBEsol": -0.389, "RPBE": -0.477}, "equal_mean_free_paths": {"r²SCAN": -0.357, "PBEsol": -0.358, "LAK": -0.35, "HSE06": -0.375}, "equal_relaxation_times": {"r²SCAN": -0.452, "PBEsol": -0.453, "LAK": -0.444, "HSE06": -0.472}}, "transverse_magnetoresistance_at_100_T_nm_percent": {"r²SCAN": 0.027, "PBEsol": 0.027, "LAK": 0.027, "HSE06": 0.028}}, "structure_in_r²SCAN": {"conventional_cell": {"lengths_A": [2.6487, 2.6487, 4.3648], "angles_deg": [90.0, 90.0, 120.0]}, "primitive_vectors_A": [[2.6487, 0.0, 0.0], [-1.3244, 2.2939, 0.0], [0.0, 0.0, 4.3648]], "fractional_sites": [["Li", 0.0, 0.0, 0.0], ["Ir", 0.3333, 0.6667, 0.5]]}, "notes_on_the_results": {"doubts": ["In r²SCAN its ρλ differs 180-fold between directions, so a polycrystal's Hall coefficient can lie far from this mean.", "In r²SCAN, PBEsol, LAK, HSE06 and r²SCAN with spin–orbit coupling it conducts so poorly in some direction that the Hall components with the current or the Hall voltage along it, and so their mean, may be numerically unsure."]}, "run_times": ["r²SCAN relaxation of the crystal, with a search for lower electronic states, in our DFT code (2 atoms): 31 s on 32 vCPUs (AMD EPYC).", "r²SCAN Fermi sheets at 295 K, with their orbits in a magnetic field, in our DFT code, in which at least one calculation stopped for want of memory: 21 s on 16 vCPUs (Intel Xeon).", "r²SCAN Fermi sheets at 295 K, with their orbits in a magnetic field, in our DFT code (2 atoms): 25 s on 16 vCPUs (AMD EPYC).", "r²SCAN Fermi sheets at 0 K, with their orbits in a magnetic field, in our DFT code, 2 runs (2 atoms): 7 to 46 s each on 16 vCPUs (AMD EPYC, Intel Xeon).", "PBEsol Fermi sheets at 295 K, with their orbits in a magnetic field, in our DFT code, in which at least one calculation stopped for want of memory: 28 s on 16 vCPUs (Intel Xeon).", "PBEsol Fermi sheets at 295 K, with their orbits in a magnetic field, in our DFT code (2 atoms): 56 s on 16 vCPUs (Intel Xeon).", "LAK Fermi sheets at 295 K, with their orbits in a magnetic field, in our DFT code, in which at least one calculation stopped for want of memory: 22 s on 16 vCPUs (Intel Xeon).", "LAK Fermi sheets at 295 K, with their orbits in a magnetic field, in our DFT code (2 atoms): 31 s on 16 vCPUs (AMD EPYC).", "HSE06 Fermi sheets at 295 K, with their orbits in a magnetic field, in our DFT code (2 atoms): 143 s on 16 vCPUs (Intel Xeon).", "r²SCAN with spin–orbit coupling Fermi sheets at 295 K, with their orbits in a magnetic field, in our DFT code (2 atoms): 78 s on 16 vCPUs (AMD EPYC).", "r²SCAN phonons and their Hall coefficient, in our DFT code (2 atoms): 501 s on 32 vCPUs (Intel Xeon).", "PBEsol relaxation of the crystal, with a search for lower electronic states, in our DFT code (2 atoms): 56 s on 32 vCPUs (Intel Xeon).", "PBEsol phonons and their Hall coefficient, in our DFT code (2 atoms): 258 s on 32 vCPUs (AMD EPYC).", "RPBE relaxation of the crystal, with a search for lower electronic states, in our DFT code (2 atoms): 16 s on 32 vCPUs (AMD EPYC).", "RPBE phonons and their Hall coefficient, in our DFT code (2 atoms): 206 s on 32 vCPUs (AMD EPYC).", "r²SCAN Fermi sheets at 295 K, for the sum over their triangles, in our DFT code (2 atoms): 152 s on 16 vCPUs (AMD EPYC).", "PBEsol Fermi sheets at 295 K, for the sum over their triangles, in our DFT code (2 atoms): 178 s on 16 vCPUs (AMD EPYC).", "LAK Fermi sheets at 295 K, for the sum over their triangles, in our DFT code (2 atoms): 354 s on 16 vCPUs (Intel Xeon).", "HSE06 Fermi sheets at 295 K, for the sum over their triangles, in our DFT code (2 atoms): 241 s on 16 vCPUs (Intel Xeon).", "r²SCAN with spin–orbit coupling Fermi sheets at 295 K, for the sum over their triangles, in our DFT code (2 atoms): 184 s on 16 vCPUs (AMD EPYC).", "r²SCAN Fermi sheets at 0 K, for the sum over their triangles, in our DFT code (2 atoms): 19 s on 16 vCPUs (Intel Xeon)."]}